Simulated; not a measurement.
{"series": "F in place of O, in a stack of monoclinic HfO₂(001) between TiN(111) electrodes, by its depth", "what_changes": "its depth", "about": "These values are gathered from the members' own records, and the series may have further members that aren't given here. A pair of members is compared in the methods that have both. The methods disagree on it if two put it in opposite orders, each by more than any stated margin, and it's otherwise too close to tell if one is within that margin. Signs are counted likewise. A percentage is null where the mean size is within the margin. Agreement between methods doesn't show that they're right.", "quantities": [{"quantity": "the formation energy at the electrode's Fermi level, with atoms from their elements, in eV", "methods_and_checks": ["Plane-wave PAW DFT, with waves that fade out about a cutoff of 510 eV and end at 561, a shifted 2×2×1 k-mesh and 0.2 eV of Gaussian smearing, extrapolated to none. The meta-GGA r²SCAN relaxed all the atoms, and so did the screened hybrid HSE06 for a defect that was put over 3.5 Å into the oxide. The other values, with the meta-GGA LAK's and the GGA PBEsol's, are single points on r²SCAN's structures. Each functional's last run had a search for lower electronic states, and a free spin unless a note says otherwise. A hybrid gives the oxide the widest gap of these, and is the least suited to the metal. Against 10 measured barriers for electrons, in stacks with stoichiometric interfaces, HSE06 was 1.34 eV off on average (42% of their size), mostly too low. That failed our check, as it did no better between like cases than predicting no change. Against 8 measured barriers for electrons, in stacks with oxidised interfaces, HSE06 was 0.80 eV off on average (25% of their size), mostly too low. That failed our check, as it did no better between like cases than predicting no change. A defect's shift of the barrier had the measured sign in 9 of 9 cases in HSE06, as a median over sites, though 7 of those medians were under 0.1 eV. No formation energy or size of a shift was checked. The cell is neutral, so any charge on the defect comes from the electrodes, whose Fermi level sets it. Every value is for this cell's 6.3 × 10¹³ defects per cm², with no correction to a lone defect. Inside the oxide that density favours smaller charges, lowers a positive defect's levels and raises a negative one's. No value has vibrations or temperature."], "members": [{"member": "2.2 Å from the electrode's outer plane at interface 1, where O150 had two Hf and one Ti", "note": "In PBEsol the oxide's inner atoms hold a little charge at the Fermi level, in the tails of the electrode's states or in states of their own.", "LAK": 0.61, "r²SCAN": 0.73, "PBEsol": 0.81}, {"member": "8.4 Å from the electrode's outer plane at interface 1, in the monoclinic HfO₂, where O240 had three Hf", "LAK": 0.8, "r²SCAN": 0.87}], "agreement": {"margin": 0.05, "all methods": {"on_each_member's_sign": {"agree": 2, "disagree": 0}, "on_each_pair's_order": {"agree": 1, "disagree": 0}}, "r²SCAN against LAK": {"on_each_member's_sign": {"agree": 2, "disagree": 0}, "on_each_pair's_order": {"agree": 1, "disagree": 0}, "mean_difference": 0.095, "mean_absolute_difference_as_percent_of_the_mean_size": 13.5, "mean_absolute_difference_in_changes_between_members_as_percent_of_their_mean_size": 26.3}}}]}